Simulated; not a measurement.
{"formula": "CdGaON", "space_group": "Pca2_1", "property": "point defect", "of": {"defect": "O on N's site"}, "method": {"name": "HSE06 supercell at one k-point, with the atoms held where r²SCAN left them after a search in PBEsol, and corrected for its size", "program": "VASP 6.6.1, with our DFT code for the band gap and the permittivities, and pydefect 0.10.1 for the correction"}, "notes": ["Charges from +1 to −1 were calculated, in a supercell of 64 atoms whose images lie 10.5 Å apart. There, at one mean-value k-point, away from Γ, VASP relaxed ten defect structures with PBEsol, and then, with r²SCAN, the best at each charge that the defect held. A relaxation stops, often at its first step in the second functional, once it is predicted to gain under 4 meV more in the first or 8 meV in the second, and that gain is counted. One that runs out of steps may have up to 50 meV left. The size correction (after Kumagai and Oba) uses a static permittivity of 10.1 to 12.8 by axis.", "Only the nearest neighbours are listed, so longer bonds may be left out.", "A shallow level's depth isn't the hybrid's own, since the model takes its mass and permittivity from the study in r²SCAN.", "The remaining notes are on the crystal's structure and ground state.", "The gap of an oxide of Zn, Cd, In or tetravalent Sn in r²SCAN is often half the real one."], "caution": "Some of these results are doubtful; see the notes after them.", "structure": {"cell": {"a": 5.803, "b": 6.92, "c": 5.347}, "sites": [["Cd", "4a", 0.0711, 0.1448, 0], ["Ga", "4a", 0.0909, 0.6051, 0.0097], ["O", "4a", 0.0479, 0.1516, 0.4268], ["N", "4a", 0.1042, 0.5937, 0.3694]], "relaxed_in": "r²SCAN", "starting_structure": "a calculated one from the Open Quantum Materials Database"}, "values": {"host_band_gap_eV": 1.65, "stable_charges": [1, 0], "transition_levels": [{"charges": "+1/0", "above_valence_band_eV": 1.63, "below_conduction_band_eV": 0.02, "kind": "shallow donor"}]}, "ground_state": {"method": "r²SCAN", "program": "our DFT code", "energy_above_hull_meV_per_atom": 51, "magnetic_order": "none"}, "notes_on_the_results": {"notes": ["VASP then ran HSE06 on two of the defect's structures and on the perfect cell, with the atoms held. Those are the states that were stable in r²SCAN or might become so, and the hybrid hasn't tested any other charge. The valence-band top is the perfect cell's highest level, moved by r²SCAN's step from its k-point to the true top, and the gap of 1.7 eV is HSE06's by our DFT code.", "As the Fermi level rises through the gap, the defect's charge goes from +1 to 0. (+1/0) is shallow: no deeper state of its electron was found, and a hydrogen-like model with a calculated band mass of 0.16 free-electron masses binds it by roughly 0.017 eV. No negative state was found to be stable in the gap.", "Counting from the valence-band top, the study from r²SCAN's energies, in the same gap, has (+1/0) shallow, about 0.017 eV from the conduction-band bottom by a hydrogen-like model.", "At a charge of +1, it has 3 Ga at 1.98 Å and 1 Cd at 2.30 Å, where N had 3 Ga at 1.93 Å and 1 Cd at 2.19 Å.", "In HSE06 some of the charge is in a band at a charge of 0, so that state is left out.", "At a charge of −1 the extra electrons spread widely from each of the search's usual starting structures that settled in PBEsol, whose conduction band lies too low. So four distorted starting structures were relaxed again at a k-point where that band lies 0.99 eV higher. None gave a settled structure with those electrons localised in the gap. A DX centre isn't ruled out.", "These further numbers aren't settled. A state at a charge of 0 isn't counted, since some of the charge is in a band. If it is counted, then by HSE06's own states, at +1 and 0, (+1/0) lies 0.59 eV inside the conduction band. The energy of so spread an electron depends on the cell. At its one k-point, the perfect crystal's lowest empty level lies 1.02 eV above the conduction-band bottom, and the electron gains up to 0.15 eV by exchange with itself."], "on_the_method": {"known_error": "This sort of defect wasn't checked systematically, but donors' levels deeper than 0.1 eV were 0.3 eV from measured ones on average, and anion vacancies' 0.5 eV."}}, "run_times": {"this_property": ["Our DFT code, r²SCAN single point (16 atoms, 48 k-points): 13 s on 4 vCPUs (Intel Xeon 6975P-C).", "Our DFT code, HSE06 single point (16 atoms, 90 k-points): 99 s on 16 vCPUs (AMD EPYC).", "Our DFT code, r²SCAN single point with band energies (16 atoms, 108 k-points, bands at 4 k-points): 3 s on one H100 GPU.", "Our DFT code, r²SCAN DFPT Γ-point phonons, permittivity and Born charges with their ground state (16 atoms, 120 k-points, 1,188-point k-mesh for the density and further k-points of its own for the field's response): 8.2 min on 16 vCPUs (AMD EPYC).", "pydefect, finite-size charge corrections, 10 runs: 2 to 4 s each on 4 vCPUs, summing to 23 s.", "Its runs, timed or not, include those on the perfect crystal, and the semilocal search for the defect's structures."]}}